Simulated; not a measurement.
{"series": "Permittivity and gap: perovskite CaTiO₃ with 2 M for Ca and 2 Nb for Ti in 8 formula units, with its cations in a quasi-random order, stress-free", "what_changes": "M", "about": "These values are gathered from the members' own records, and the series may have further members that aren't given here. A pair of members is compared in the methods that have both. The methods disagree on it if two put it in opposite orders, each by more than any stated margin, and it's otherwise too close to tell if one is within that margin. Signs are counted likewise. A percentage is null where the mean size is within the margin. Agreement between methods doesn't show that they're right.", "quantities": [{"quantity": "1000 over the mean static permittivity", "methods_and_checks": ["DFT in VASP at 0 K, in small ordered cells, from structures that the learned potential PET-MAD proposed. Each functional has its own relaxations. A ferroelectric cell's permittivity is that of one frozen domain. So a dopant or strain that makes it more polar can lower it here, and yet raise it at room temperature, by bringing the Curie point nearer. No such permittivity has a check against measurements. Of the checks against measurements that bear on such cells, r²SCAN+rVV10 passed 2 and missed 3, as the members' records say. It missed the check of changes with doping and alloying. A doped cell is one arrangement in one shape of cell, either of which can decide the sign of a change. Undoped CaTiO₃'s permittivity in r²SCAN+rVV10 is about 290 to 590 along its axes, against a measured 170 at room temperature (quoted by Železný and others)."], "members": [{"member": "K", "note": "As the cell repeats, its added K and Nb atoms form endless rows of sites under 4 Å apart. Its own record lists a doubt."}, {"member": "Na", "note": "As the cell repeats, its added Na and Nb atoms form endless rows of sites under 4 Å apart. By formal charges, its ions' shifts give a polarisation in µC/cm² of 17 in r²SCAN+rVV10, 18.5 in PBEsol and 14.7 in the LDA. Its own record lists a doubt.", "r²SCAN+rVV10": 6.7, "PBEsol": 7.7, "LDA": 8.6}]}, {"quantity": "the permittivity between fields of ±1 MV/cm along the most polarisable axis", "methods_and_checks": ["DFT in VASP at 0 K, in small ordered cells, from structures that the learned potential PET-MAD proposed. Each functional has its own relaxations. Of the checks against measurements that bear on such cells, r²SCAN+rVV10 passed none and missed 1, as the members' records say. A doped cell is one arrangement in one shape of cell, either of which can decide the sign of a change."], "members": [{"member": "K", "note": "As the cell repeats, its added K and Nb atoms form endless rows of sites under 4 Å apart. Its own record lists a doubt."}, {"member": "Na", "note": "As the cell repeats, its added Na and Nb atoms form endless rows of sites under 4 Å apart. Its own record lists a doubt.", "r²SCAN+rVV10": 129.0, "PBEsol": 135.0, "LDA": 107.0}]}, {"quantity": "the gap, in eV", "methods_and_checks": ["DFT in VASP at 0 K, in small ordered cells, from structures that the learned potential PET-MAD proposed. Each functional has its own relaxations, but for the hybrids and any G₀W₀, which are on the r²SCAN+rVV10 structures. Of the checks against measurements that bear on such cells, HSE06 passed 1 and missed none, as the members' records say. A doped cell is one arrangement in one shape of cell, either of which can decide the sign of a change."], "members": [{"member": "K", "note": "As the cell repeats, its added K and Nb atoms form endless rows of sites under 4 Å apart. Its own record lists a doubt.", "r²SCAN+rVV10": 2.68, "PBEsol": 2.28, "LDA": 2.27, "HSE06": 3.8, "dielectric-dependent hybrid": 3.84}, {"member": "Na", "note": "As the cell repeats, its added Na and Nb atoms form endless rows of sites under 4 Å apart. Its own record lists a doubt.", "r²SCAN+rVV10": 2.81, "PBEsol": 2.44, "LDA": 2.43, "HSE06": 3.94, "dielectric-dependent hybrid": 3.94}], "agreement": {"margin": 0.02, "all methods": {"on_each_member's_sign": {"agree": 2, "disagree": 0}, "on_each_pair's_order": {"agree": 1, "disagree": 0}}, "PBEsol against r²SCAN+rVV10": {"on_each_member's_sign": {"agree": 2, "disagree": 0}, "on_each_pair's_order": {"agree": 1, "disagree": 0}, "mean_difference": -0.385, "mean_absolute_difference_as_percent_of_the_mean_size": 14.0, "mean_absolute_difference_in_changes_between_members_as_percent_of_their_mean_size": 23.1}, "LDA against r²SCAN+rVV10": {"on_each_member's_sign": {"agree": 2, "disagree": 0}, "on_each_pair's_order": {"agree": 1, "disagree": 0}, "mean_difference": -0.395, "mean_absolute_difference_as_percent_of_the_mean_size": 14.4, "mean_absolute_difference_in_changes_between_members_as_percent_of_their_mean_size": 23.1}, "HSE06 against r²SCAN+rVV10": {"on_each_member's_sign": {"agree": 2, "disagree": 0}, "on_each_pair's_order": {"agree": 1, "disagree": 0}, "mean_difference": 1.12, "mean_absolute_difference_as_percent_of_the_mean_size": 41.0, "mean_absolute_difference_in_changes_between_members_as_percent_of_their_mean_size": 7.7}, "dielectric-dependent hybrid against r²SCAN+rVV10": {"on_each_member's_sign": {"agree": 2, "disagree": 0}, "on_each_pair's_order": {"agree": 1, "disagree": 0}, "mean_difference": 1.14, "mean_absolute_difference_as_percent_of_the_mean_size": 41.7, "mean_absolute_difference_in_changes_between_members_as_percent_of_their_mean_size": 23.1}}}]}